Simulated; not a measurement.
{"formula": "Ca2Al2Se5", "space_group": "P-3m1", "property": "lattice thermal conductivity", "of": {"temperature_K": 300}, "method": {"name": "the phonons' Boltzmann equation with three-phonon, four-phonon and isotope scattering, and wave-like tunnelling between branches, on forces from r²SCAN+rVV10", "program": "The DFT code, phono3py 4.13 and FourPhonon 1.3, with our own scripts for the force constants", "known_error": "In our test of r²SCAN+rVV10 near 300 K on 14 crystals of layers or chains, and none of molecules, it was typically a factor of 1.4 from the measured value, and mostly too high."}, "notes": ["The crystal is taken as perfectly ordered, and any mixing of its elements on one kind of site, as in a solid solution, would usually lower the conductivity, and greatly if their masses differ widely.", "The conductivity is a mean over directions, for the perfect lattice as it is at 0 K, whether or not that survives to this temperature.", "The force constants were fitted to the forces in 100 randomly displaced supercells, with Born charges found by perturbation theory with r²SCAN.", "Across weak bonds the value is the least sure: in three layered crystals, other random supercells moved it by 11 to 24%, and the ratio of the best direction to the worst by up to 37%.", "The strongest bonds set the cubic forces' share, which says little of a loosely held atom.", "The carriers' medians are weighted by the heat that each mode carries, and that of the free path needn't be the product of the other two. These medians follow whichever modes still carry the heat, so more scattering can raise them.", "The carriers' speed along a direction is only its part that way, and the figures that name no direction are of the mean.", "Branches are counted from the lowest at each wavevector.", "The phonons' mesh has 867 wavevectors, and a listed mode's share of the heat is that of all its equivalent wavevectors together. The modes nearest Γ also stand for the longer waves that the mesh misses, so their shares, and those of the lowest frequencies, depend on the mesh.", "Tunnelling between branches is in the conductivity, and is left out of the shares of the heat and of the medians.", "The grains' walls are taken to scatter every phonon. The values by axis within one grain include tunnelling.", "An element's sites are numbered in the order in which the structure lists them.", "Wavevectors q are in the reciprocal axes of the conventional cell.", "The remaining notes are on the crystal's structure and ground state.", "The gap in r²SCAN+rVV10 is typically 20 to 30% too narrow, by our tests."], "values": {"conductivity_W_per_m_K": 7.9, "conductivity_by_axis_W_per_m_K": {"a": 11, "b": 11, "c": 1.2}, "isotopically_pure_conductivity_W_per_m_K": 8.3, "conductivity_in_100_nm_grains_W_per_m_K": 5.0, "conductivity_by_axis_within_one_100_nm_grain_W_per_m_K": {"a": 7.2, "b": 7.2, "c": 0.57}, "frequency_below_which_heat_is_carried_in_100_nm_grains_cm-1": {"50%": 76, "90%": 127}, "percent_of_heat_by_the_lowest_three_branches_in_100_nm_grains": 42, "lattice_thermal_diffusivity_mm2_per_s": 5.3, "isochoric_heat_capacity_MJ_per_m3_K": 1.49, "heat_carriers": {"median_free_path_nm": 37, "median_speed_km_per_s": 2.1, "median_lifetime_ps": 17, "percent_of_heat_capacity_that_carries_half_the_heat": 3.5}, "heat_carriers_along_the_best_direction": {"median_speed_km_per_s": 1.7, "median_lifetime_ps": 17, "percent_of_heat_capacity_that_carries_half_the_heat": 2.4}, "heat_carriers_along_the_worst_direction": {"median_speed_km_per_s": 1.4, "median_lifetime_ps": 69, "percent_of_heat_capacity_that_carries_half_the_heat": 0.08}, "frequency_below_which_heat_is_carried_cm-1": {"50%": 60, "90%": 115}, "percent_of_heat_by_frequency_cm-1": {"0 to 20": 9, "20 to 40": 22, "40 to 60": 19, "60 to 80": 17, "80 to 100": 13, "100 to 120": 12, "120 to 140": 4, "over 140": 4}, "percent_of_heat_by_branch": {"1": 17, "2": 18, "3": 20, "4": 5, "5": 4, "6": 5, "7 to 27": 30}, "modes_that_carry_the_most_heat": [{"branch": 3, "at": "q = (1/17, 0, 0)", "equivalent_wavevectors": 6, "frequency_cm-1": 26, "speed_km_per_s": 4.4, "lifetime_ps": 120, "percent_of_heat": 5.9}, {"branch": 1, "at": "q = (1/17, 0, 0)", "equivalent_wavevectors": 6, "frequency_cm-1": 12, "speed_km_per_s": 2.2, "lifetime_ps": 150, "percent_of_heat": 2.2}, {"branch": 2, "at": "q = (1/17, 0, 0)", "equivalent_wavevectors": 6, "frequency_cm-1": 14, "speed_km_per_s": 2.4, "lifetime_ps": 140, "percent_of_heat": 2.1}, {"branch": 3, "at": "q = (1/17, 0, 1/3)", "equivalent_wavevectors": 6, "frequency_cm-1": 28, "speed_km_per_s": 3.1, "lifetime_ps": 67, "percent_of_heat": 2.0}, {"branch": 3, "at": "q = (0, 1/17, 1/3)", "equivalent_wavevectors": 6, "frequency_cm-1": 29, "speed_km_per_s": 3.1, "lifetime_ps": 58, "percent_of_heat": 1.7}, {"branch": 3, "at": "q = (1/17, 1/17, 1/3)", "equivalent_wavevectors": 12, "frequency_cm-1": 40, "speed_km_per_s": 2.6, "lifetime_ps": 51, "percent_of_heat": 1.3}, {"branch": 1, "at": "q = (0, 1/17, 1/3)", "equivalent_wavevectors": 6, "frequency_cm-1": 18, "speed_km_per_s": 2.0, "lifetime_ps": 110, "percent_of_heat": 1.3}, {"branch": 2, "at": "q = (1/17, 1/17, 1/3)", "equivalent_wavevectors": 12, "frequency_cm-1": 28, "speed_km_per_s": 2.4, "lifetime_ps": 47, "percent_of_heat": 1.2}], "heat_capacity_weighted_anharmonic_linewidth_percent_of_frequency": 1.0, "cubic_forces_at_classical_thermal_displacements_percent_of_harmonic": 19, "four_phonon_percent_of_heat_carrying_phonons_scattering": 8, "tunnelling_percent_of_conductivity": 1}, "structure": {"cell": {"a": 4.006, "c": 16.669}, "sites": [["Ca", "2d", "1/3", "2/3", 0.1056], ["Al", "2d", "1/3", "2/3", 0.6582], ["Se", "1a", 0, 0, 0], ["Se", "2d", "1/3", "2/3", 0.4013], ["Se", "2d", "1/3", "2/3", 0.7949]], "relaxed_in": "r²SCAN+rVV10", "starting_structure": "a guess, made by putting other elements into another crystal's structure, and relaxing or resizing it with learned potentials"}, "ground_state": {"method": "r²SCAN+rVV10", "program": "dft", "energy_above_hull_meV_per_atom": 85, "magnetic_order": "none"}, "notes_on_the_results": {"notes": ["The conductivity would be 10% higher without four-phonon scattering, and 7% lower in the relaxation-time approximation.", "Our own correction for the longest sound waves, which phono3py's mesh samples poorly, gives 8% of the conductivity.", "By the fitted force constants, the lowest optical mode at Γ is 39 cm⁻¹, moving the atoms mostly perpendicular to c, with 75% of its kinetic energy on Se (69% on Se2) and 24% on Al; and the lowest mode of the waves that double the cell, at A, is 15 cm⁻¹, moving the atoms mostly perpendicular to c, with 74% of its kinetic energy on Se (36% on Se3 and 20% on Se2) and 19% on Ca. Under 40 cm⁻¹ the fit can be off by tens of cm⁻¹, and can hide a weak instability. A mode can be low because its atoms are heavy, so these shares needn't show which atom is held most loosely.", "A separate calculation of its harmonic spectrum, by frozen waves, found no imaginary mode at its own wavevectors."]}, "run_times": {"this_property": ["Drawing of randomly displaced supercells: 1 s on 4 vCPUs (AMD EPYC).", "r²SCAN+rVV10 single point, 84 runs: from 6 s (36 atoms, 6 k-points) to 30 s (45 atoms, 24 k-points) on 16 vCPUs (AMD EPYC), summing to 14 min.", "r²SCAN+rVV10 single point, 20 runs: from 14 s (27 atoms, 8 k-points) to 27 s (27 atoms, 9 k-points) on 4 vCPUs (AMD EPYC), summing to 6.4 min.", "r²SCAN DFPT permittivity and Born charges with their ground state (9 atoms, 144 k-points, further k-points of its own for the field's response): 24 s on 16 vCPUs (AMD EPYC).", "phono3py and FourPhonon, phonon Boltzmann transport with three-phonon scattering and randomly sampled four-phonon processes, after a fit of force constants to given forces (9 atoms, 867 three-phonon q-points): 4.0 min on 16 vCPUs (AMD EPYC).", "Together these used 5.3 vCPU-hours."]}}